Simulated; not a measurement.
{"fragment": "Sc(CH3NC(CH3)NCH2)(Me-amd)2", "formula": "ScC12H26N6", "abbreviations": {"Me-amd": "N,N'-dimethylacetamidinate, C4H9N2"}, "face": "ScSi(010)", "about": "Part of a network of reactions for the thermal atomic layer deposition of ScSi on itself. The slab was cut from the crystal at rev-vdW-DF2's lattice (a = 3.975, b = 9.870, c = 3.658 Å), and is 7.6 Å thick, with its lowest 50% of atoms held and Sc and Si outermost. In rev-vdW-DF2 it had the lowest surface energy of 26 endings of 9 low-index faces that aren't polar, each in its smallest cell, at chemical potentials midway between those of the film's equilibria with its two neighbouring solids. In rev-vdW-DF2's tests of this slab with Cl, CO and an adatom, a finer k-mesh than the energies' moved an energy of adsorption by up to 0.01 eV (0.6%), a wider cell (where the site was the same) by 0.007 eV (0.3%), and more held layers by 0.02 eV (1.1%), where the percentages are of those energies' mean size. Its low work function can bring the program's warning of density in the vacuum, but 7.5 Å more vacuum moved the energies of HN(CH₃)₂, CH₃ and Br by at most 0.001 eV (0.1% of their binding).", "method": "Plane-wave PAW DFT. rev-vdW-DF2 made the structures and vibrations, from starts that learned potentials proposed, and r²SCAN+rVV10, optB88-vdW and RPBE are single points on those structures. optB88-vdW is close kin to rev-vdW-DF2, so their agreement shows little, and RPBE has no dispersion, so it binds large fragments too weakly. A star marks what is adsorbed. Each fragment is alone in its cell on a clean face, where a film that grows is crowded and rough. Energies are electronic, with no zero-point energy unless they say so. The slab is Sc44Si44, with its lowest 44 atoms held, in a cell of 1.60 nm² by 27.5 Å, with a dipole correction. Its k-mesh is 2×2 shifted for structures and 2×2 shifted for energies, which are extrapolated from a Gaussian smearing of 0.2 eV. Each energy had a search for lower electronic states. rev-vdW-DF2's also tested for a magnet, and the other methods have spin only where it found one. Free molecules and solids were relaxed in rev-vdW-DF2 too, in cells and meshes of their own, and each method has one cutoff for them and the slab. Atoms count as bonded within 1.22 times the sum of their covalent radii plus 0.1 Å, and hollows of different stacking aren't told apart. Wavenumbers are with the slab held still, so by the reduced mass the stretch of a bond to one of its atoms is too low, by up to about half where that atom is much the lighter.", "search": "The learned potential PET-MAD relaxed 112 starts, which were made by docking it at random sites. It then tried 96 changes to the lowest. Another learned potential relaxed 144 more starts. DFT relaxed 4 of the proposed structures.", "known_errors": ["Against 9 binding energies of H, O and small molecules on Ru, Rh and Ir, derived from measurements, the mean absolute error was 0.33 eV (29% of the mean size) in rev-vdW-DF2, 0.49 (43%) in r²SCAN+rVV10, 0.33 (29%) in optB88-vdW and 0.29 (25%) in RPBE. In rev-vdW-DF2, all of them were too strong. RPBE's error is mostly that of NH₃ and two alkanes, which it binds too weakly or not at all. In rev-vdW-DF2, 7 differences between them of over 0.2 eV (0.61 on average) were 25% off, and 100% had the right sign. So rev-vdW-DF2 missed our pass mark (0.2 eV and 25%, with differences under 50% off and 85% right in sign). Trends between faces are barely tested. No measured case had a halogen, a precursor or a large ligand, or was on Mo or a compound.", "In all 26 whole reactions that were checked against tabulated enthalpies (of metal halides, carbonyls and RuO₄), all four methods put the way from the gaseous precursor to the film too far uphill, by a mean 1.6 to 1.9 eV a molecule (47% to 57% of the mean size). Their spread doesn't show this error, and how it's shared among the steps is unknown.", "A random 75 early fragments were searched again, about three times as hard and from another seed. In rev-vdW-DF2 that found a state over 0.1 eV lower (3% of a mean formation energy) in 6 of them, by at most 0.8 eV. The larger ones among them had had about 50 to 65 starts on PET-MAD, where later ones have 112."], "formation_energy_eV": {"reaction": "Sc(solid) + 12 CH4(g) + 6 NH3(g) → Sc(CH3NC(CH3)NCH2)(Me-amd)2* + 20 H2(g)", "rev-vdW-DF2": 6.3, "r²SCAN+rVV10": 7.78, "optB88-vdW": 5.55, "RPBE": 12.39, "range": "6.84 eV, 85% of their mean size (2.23 eV without RPBE)", "signs": "agree"}, "in_rev-vdW-DF2": {"bonded": "Sc to 4 Sc and 1 Si; C to 1 Sc; N to 1 Sc (×4)", "bonds_to_the_slab_Å": {"Sc1–Si(s)": [2.87], "Sc1–Sc(s)": [3.35, 3.36, 3.69, 3.7], "C2–Sc(s)": [2.34], "N5–Sc(s)": [2.28], "N11–Sc(s)": [2.26], "N35–Sc(s)": [2.28], "N41–Sc(s)": [2.33]}, "own_bonds_Å": {"Sc1–N5": 2.28, "C2–N5": 1.42, "Sc1–C6": 2.62, "N5–C6": 1.34, "C6–C7": 1.5, "Sc1–N11": 2.3, "C6–N11": 1.38, "N11–C12": 1.46, "Sc1–N20": 2.29, "C16–N20": 1.44, "Sc1–C21": 2.67, "N20–C21": 1.33, "C21–C22": 1.51, "Sc1–N26": 2.21, "C21–N26": 1.34, "N26–C27": 1.45, "Sc1–N35": 2.41, "C31–N35": 1.47, "Sc1–C36": 2.61, "N35–C36": 1.35, "C36–C37": 1.5, "Sc1–N41": 2.36, "C36–N41": 1.34, "N41–C42": 1.46}, "bader_charge_e": -1.06, "bader_charges_e": {"Sc1": 1.8, "C2": 0.03, "N5": -1.31, "C6": 0.9, "C7": 0.0, "N11": -1.22, "C12": 0.32, "C16": 0.35, "N20": -1.19, "C21": 1.0, "C22": 0.0, "N26": -1.19, "C27": 0.36, "C31": 0.29, "N35": -1.23, "C36": 0.95, "C37": 0.01, "N41": -1.23, "C42": 0.32}, "work_function_eV": {"clean": 2.94, "with_it": 2.29}, "d_band_centre_of_the_bonded_atoms_when_clean_eV": 1.38, "largest_move_of_a_slab_atom_Å": 0.17, "wavenumbers_cm-1": "44 48 60 65 66 68 74 81 82 97 105 118 131 135 139 145 153 162 164 175 183 185 193 229 242 249 253 268 277 286 291 299 314 322 331 334 339 361 375 387 399 470 502 515 526 529 541 547 568 572 587 772 782 783 793 932 940 945 986 994 1001 1019 1039 1049 1060 1072 1076 1085 1090 1108 1109 1109 1128 1133 1136 1148 1155 1183 1309 1330 1336 1339 1349 1368 1375 1388 1391 1393 1397 1401 1407 1415 1417 1419 1423 1427 1428 1435 1444 1445 1446 1449 1452 1455 1457 1465 1470 1479 1526 2842 2855 2872 2877 2881 2884 2892 2897 2926 2942 2943 2946 2948 2948 2951 2959 2965 2977 2978 2986 2991 2999 3042 3048 3054 3067", "poses_and_their_eV_above_it_on_the_structures_mesh": [["Sc to 4 Sc and 1 Si; C to 1 Sc; N to 1 Sc (×4)", 0.0], ["Sc to 4 Sc and 1 Si; C to 2 Sc; N to 1 Sc (×5)", 0.1], ["Sc to 4 Sc and 1 Si; C to 2 Sc; N to 1 Sc (×5); C to 1 Sc", 0.14], ["Sc to 4 Sc and 1 Si; C to 2 Sc (×2); N to 1 Sc (×5)", 0.31]], "structure_Å": "Sc1 0.00 0.00 2.38; C2 -3.50 -0.14 2.40; H3 -4.30 0.44 2.88; H4 -3.45 -1.17 2.74; N5 -2.23 0.48 2.33; C6 -1.94 1.74 2.68; C7 -2.82 2.59 3.54; H8 -2.26 3.00 4.39; H9 -3.20 3.44 2.95; H10 -3.67 2.01 3.92; N11 -0.70 2.19 2.26; C12 -0.15 3.35 2.95; H13 -0.80 4.24 2.84; H14 0.82 3.61 2.49; H15 0.03 3.17 4.02; C16 2.76 1.81 3.75; H17 2.60 2.79 4.26; H18 3.09 2.03 2.72; H19 3.61 1.32 4.27; N20 1.58 0.99 3.70; C21 0.92 0.67 4.80; C22 1.34 1.15 6.17; H23 1.12 2.22 6.29; H24 2.42 1.04 6.30; H25 0.83 0.60 6.97; N26 -0.16 -0.10 4.58; C27 -1.12 -0.38 5.62; H28 -1.40 0.51 6.22; H29 -0.77 -1.15 6.34; H30 -2.05 -0.76 5.16; C31 -1.33 -3.14 3.03; H32 -1.43 -2.81 4.07; H33 -2.29 -2.97 2.52; H34 -1.14 -4.23 3.02; N35 -0.29 -2.39 2.31; C36 0.96 -2.39 2.81; C37 1.38 -3.26 3.96; H38 1.57 -2.64 4.86; H39 0.63 -4.01 4.21; H40 2.32 -3.77 3.71; N41 1.82 -1.51 2.27; C42 3.14 -1.40 2.88; H43 3.09 -1.15 3.95; H44 3.71 -0.60 2.39; H45 3.72 -2.33 2.76; Si(s) -0.26 -0.19 -0.47; Sc(s) -2.94 0.29 0.17; Sc(s) -0.02 2.48 0.13; Sc(s) 2.35 -0.80 0.11; Sc(s) -0.57 -2.86 0.10"}, "run_times": ["a search for a fragment's poses with the learned potential PET-MAD (133 atoms): 2,310 s on 16 vCPUs (AMD EPYC).", "relaxations with a learned potential, and not DFT (133 atoms): 43 s on one shared H100.", "rev-vdW-DF2 relaxation of a slab, 5 runs (88 to 133 atoms): 95 to 974 s each on 16 vCPUs (AMD EPYC, Intel Xeon).", "rev-vdW-DF2 single point on a slab, with a search for lower electronic states, 3 runs (88 to 133 atoms): 34 to 526 s each on 16 vCPUs (AMD EPYC, Intel Xeon).", "r²SCAN+rVV10 single point on a slab, with a search for lower electronic states, 2 runs (88 to 133 atoms): 173 to 239 s each on 16 vCPUs (AMD EPYC, Intel Xeon).", "optB88-vdW single point on a slab, with a search for lower electronic states, 2 runs (88 to 133 atoms): 49 to 60 s each on 16 vCPUs (AMD EPYC).", "RPBE single point on a slab, with a search for lower electronic states, 2 runs (88 to 133 atoms): 41 to 48 s each on 16 vCPUs (AMD EPYC, Intel Xeon).", "rev-vdW-DF2 force constants of an adsorbate by finite differences in the DFT code, 8 runs (133 atoms): 612 to 1,639 s each on 16 vCPUs (AMD EPYC, Intel Xeon)."]}